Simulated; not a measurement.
{"formula": "Cs3Ag2SrBr9", "space_group": "P-3m1", "property": "orbital make-up of the electronic states", "method": {"name": "r²SCAN+rVV10, with Löwdin's projections of the states", "program": "our DFT code", "known_error": "In our tests on 61 crystals, our DFT code and VASP agreed within 0.05 eV on a centre and 1 point on a share nine times in ten, but another choice of orbitals often changes a share by 10 to 60% of itself, and typically moves a centre by 0.1 eV, or by 0.3 for an early metal's d and 0.7 for a metal's p."}, "notes": ["Our DFT code projects the states on free atoms' orbitals, made orthogonal by Löwdin's method, and our own script averages over energy, so counts and shares are approximate.", "A shell's centre is the mean energy of the middle 80% of its filled states, over all its element's atoms, and its marks are the means around their 10% and 90% points. Its count includes its share of the bonds, so a formally empty shell has one too.", "Energies are from the Fermi level, and states are counted down to −12 eV, or −17 for Cs 5p and Br 4p. A shell may have gaps between its marks, so its centre is a mean and needn't be a level. Weight in a distant band can pull a mark far out, and the centre too.", "Densities of states are of both spins, and are converged to about 5%, except beside narrow peaks and in dips. Those at the Fermi level are averaged over about 0.1 eV, so beside a steep edge they take in its tail.", "The empty d shell of Cs isn't projected on, though those of Ca, Sr and Ba are. So the other atoms' figures take in part of that weight, and can read up to about a fifth higher than they would beside one of those three.", "The rest of the states lies in shells that aren't named, such as most elements' outer s, or in no orbital, as between the atoms. Most metals' empty p shells aren't projected on, so their neighbours' counts and shares take in part of that weight.", "The empty d shell of Sr is projected on for the shares, and not for the counts.", "The d shell of Sr is wide enough to take in part of the neighbours' states, so its weight at the Fermi level can be too high.", "These states are calculated without spin–orbit coupling, which would split Br 4p and Cs 5p."], "caution": "The crystal's structure or ground state is in some doubt; see the notes after the results.", "structure": {"cell": {"a": 7.813, "c": 9.681}, "sites": [["Cs", "1a", 0, 0, 0], ["Cs", "2d", "1/3", "2/3", 0.3304], ["Ag", "2d", "1/3", "2/3", 0.8492], ["Sr", "1b", 0, 0, 0.5], ["Br", "3e", 0.5, 0, 0], ["Br", "6i", 0.1733, 0.8267, 0.6823]], "relaxed_in": "r²SCAN+rVV10", "starting_structure": "a calculated one from the Alexandria database"}, "values": {"filled_shells": {"Cs 5p": {"electrons_per_atom": 6.0, "centre_eV": -7.24, "lower_mark_eV": -7.3, "upper_mark_eV": -7.1}, "Ag 4d": {"electrons_per_atom": 9.6, "centre_eV": -3.69, "lower_mark_eV": -4.7, "upper_mark_eV": -1.5}, "Br 4p": {"electrons_per_atom": 5.6, "centre_eV": -1.86, "lower_mark_eV": -3.9, "upper_mark_eV": -0.9}}, "states_at_the_fermi_level_per_eV_per_atom": 0.3, "mean_states_per_eV_per_atom_in_ranges_from_the_fermi_level": {"−1.5 to 0 eV": 1.05, "−0.3 to 0 eV": 0.15, "0 to 0.3 eV": 0.44, "0 to 1.5 eV": 0.089}, "shares_at_the_fermi_level_percent": {"Br 4p": 67, "Ag 4d": 28, "Sr 4d": 2, "the rest": 3}, "states_at_the_fermi_level_per_eV_per_atom_of_its_element": {"Ag 4d": 0.63, "Sr 4d": 0.083, "Br 4p": 0.33}}, "ground_state": {"method": "r²SCAN+rVV10", "program": "our DFT code", "energy_above_hull_meV_per_atom": 56, "magnetic_order": "none"}, "notes_on_the_results": {"notes": ["Within 1.5 eV of the Fermi level the density of states, per eV and atom and averaged over about 0.1 eV, is highest (2.57) at −1.45 eV. It stays above half of that from −1.93 to −0.78 eV, which reaches beyond those 1.5 eV. Within 1.5 eV of the Fermi level it is lowest (0.000) at the upper end of that range.", "The remaining notes are on the crystal's structure and ground state.", "The ground state's Fermi level lies about 0.2 eV below a gap of about 3.2 eV, with 2 holes between them for every 15 atoms.", "By the formula's charges, there are holes on its Ag or its anions, which r²SCAN+rVV10 may spread too far. So the real crystal may have moments or a gap, as most other salts with such holes do in our calculations."]}, "run_times": {"this_property": ["Our DFT code, r²SCAN+rVV10 single point with density of states, 2 runs (15 atoms, 144 k-points, 700-point k-mesh for the density of states): 40 to 43 s each on 16 vCPUs (Intel Xeon).", "Of these, the runs added for the analysis of the shells (methods run: r²SCAN+rVV10) used 11 vCPU-minutes.", "Of these, the runs added for the analysis of the Fermi level (methods run: r²SCAN+rVV10) used 11 vCPU-minutes.", "A calculation may also rest on runs that weren't added for it."]}}